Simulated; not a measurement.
{"formula": "In3AsP2", "space_group": "Cc", "property": "point defect", "of": {"defect": "S on P's site", "site": ["P", "4a", 0.3825, 0.417, 0.1282]}, "method": {"name": "HSE06 supercell at one k-point, with the atoms held where r²SCAN+rVV10 left them after a search in PBEsol, and corrected for its size", "program": "VASP 6.6.1, with our DFT code for the band gap and the permittivities, and pydefect 0.10.1 for the correction", "known_error": "Twenty donors' levels were 0.13 eV from measured ones on average, but the eight deeper than 0.1 eV were 0.3 off and the worst 1.2."}, "notes": ["Only the nearest neighbours are listed, so longer bonds may be left out.", "A shallow level's depth isn't the hybrid's own, since the model takes its mass and permittivity from the study in r²SCAN."], "caution": "Some of these results are doubtful; see the notes after them.", "values": {"host_band_gap_eV": 1.07, "stable_charges": [1, 0], "transition_levels": [{"charges": "+1/0", "above_valence_band_eV": 1.07, "below_conduction_band_eV": 0.0, "kind": "shallow donor"}]}, "structure": {"cell": {"a": 7.286, "b": 12.624, "c": 7.284, "beta": 109.45}, "sites": [["In", "4a", 0, 0.083, 0], ["In", "4a", 0.0097, 0.2459, 0.5008], ["In", "4a", 0.0118, 0.4124, 0.0086], ["As", "4a", 0.3821, 0.0842, 0.1275], ["P", "4a", 0.3819, 0.2517, 0.6285], ["P", "4a", 0.3825, 0.417, 0.1282]], "relaxed_in": "r²SCAN+rVV10", "starting_structure": "a calculated one from the Alexandria database"}, "ground_state": {"method": "r²SCAN+rVV10", "program": "our DFT code", "energy_above_hull_meV_per_atom": 2, "magnetic_order": "none"}, "notes_on_the_results": {"notes": ["Charges from +3 to −1 were calculated, in a supercell of 48 atoms whose images lie 11.1 Å apart. There, at one mean-value k-point, away from Γ, VASP relaxed 17 defect structures with PBEsol, and then, with r²SCAN+rVV10, the best at each charge that the defect held. A relaxation stops, often at its first step in the second functional, once it is predicted to gain under 4 meV more in the first or 8 meV in the second, and that gain is counted. One that runs out of steps may have up to 50 meV left. The size correction (after Kumagai and Oba) uses a static permittivity of 13.4. Of two sites it is on the one that is lowest at a charge of +1, by 0.01 eV in PBEsol. Its other charges were started only there, and on another site its levels may differ.", "VASP then ran HSE06 on two of the defect's structures and on the perfect cell, with the atoms held. Those are the states that were stable in r²SCAN or might become so, and the hybrid hasn't tested any other charge. The valence-band top is the perfect cell's highest level, moved by r²SCAN's step from its k-point to the true top, and the gap of 1.1 eV is HSE06's by our DFT code.", "As the Fermi level rises through the gap, the defect's charge goes from +1 to 0. (+1/0) is shallow: no deeper state of its electron was found, and a hydrogen-like model with a calculated band mass of 0.077 free-electron masses binds it by under 0.01 eV. No negative state was found to be stable in the gap.", "Counting from the valence-band top, the study from r²SCAN+rVV10's energies, in the same gap, has (+1/0) shallow, under 0.01 eV from the conduction-band bottom by a hydrogen-like model.", "At a charge of +1, it has 4 In at 2.63 Å, where P had 4 In at 2.55 Å.", "In HSE06 some of the charge is in a band at a charge of 0, so that state is left out.", "At a charge of −1 the extra electrons spread widely from each of the search's usual starting structures that settled in PBEsol, whose conduction band lies too low. So four distorted starting structures were relaxed again at a k-point where that band lies 0.20 eV higher. The lowest structure that kept those electrons localised was relaxed in r²SCAN+rVV10 at the usual k-point, and kept them there too.", "These further numbers aren't settled. A state at a charge of 0 isn't counted, since some of the charge is in a band. If it is counted, then by HSE06's own states, at +1 and 0, (+1/0) lies 0.82 eV inside the conduction band. The energy of so spread an electron depends on the cell. At its one k-point, the perfect crystal's lowest empty level lies 1.20 eV above the conduction-band bottom, and the electron gains up to 0.10 eV by exchange with itself.", "The remaining notes are on the crystal's structure and ground state.", "At its size, the gap in r²SCAN+rVV10 is typically 20 to 40% too narrow, by our tests, and can be under half the real one."]}, "run_times": {"this_property": ["Our DFT code, r²SCAN single point, 2 runs (12 atoms): 7 s (36 k-points) and 27 s (5×5×5 k-mesh) on 4 vCPUs.", "Our DFT code, r²SCAN single point with band energies, 2 runs (12 atoms): 12 s (4×4×4 k-mesh, bands at 4 k-points) and 39 s (80 k-points, bands at 129 k-points) on 4 vCPUs.", "Our DFT code, r²SCAN single point with band energies (12 atoms, 80 k-points, bands at 5 k-points): 8 s on 16 vCPUs (Intel Xeon).", "Our DFT code, HSE06 single point (12 atoms, 60 k-points): 3.5 min on 16 vCPUs (Intel Xeon).", "Our DFT code, r²SCAN DFPT Γ-point phonons, permittivity and Born charges with their ground state (12 atoms, 5×5×5 k-mesh, further k-points of its own for the field's response): 2.0 min on 16 vCPUs (AMD EPYC).", "pydefect, finite-size charge corrections, 19 runs: 2 to 3 s each on 4 vCPUs, summing to 39 s.", "Its runs, timed or not, include those on the perfect crystal, and the semilocal search for the defect's structures."]}}